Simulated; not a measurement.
{"formula": "Ti4FePt5", "space_group": "P4/mmm", "property": "optical response and colour of a metal", "method": {"name": "r²SCAN", "program": "dft", "known_error": "In our tests on 21 metals, its reflectance near 633 nm missed the measured one by 4 percentage points in the median, but by 19 to 28 in copper, TiN and AuAl₂, and in an earlier test by 38 in VN."}, "notes": ["The spectrum is that of independent particles, without local fields or spin–orbit coupling. The free electrons' damping isn't calculated, but taken as 0.1 eV. The transitions between bands are smeared by 0.1 eV, and their lifetimes, which would smooth peaks and dips, are left out.", "A reflectance is a flat surface's at normal incidence, and the colour is that of its mirror reflection in daylight. They and ε are means over polarisations. The film is free-standing and has that mean ε, and the sunlight is AM1.5G. The sphere is far smaller than the wavelength, and a value for a range is a mean over photon energy.", "These are the figures of the magnetic order that is given, and can change much with that order. The plasma energy and colour can be far off if the moments are false.", "The lowest plasmon is taken as the first energy at which ε₁ rises through zero with an ε₂ under 2, or under 5 if that zero is sharp. The strongest peak of energy loss can lie far higher. Over 8 eV ε₁ often grazes zero, so the plasmon can be many eV wide, and another zero could have counted. Its energy hasn't been tested against measurement.", "The remaining notes are on the crystal's structure and ground state.", "r²SCAN puts the magnetic metals Cr, Fe and Co too low in energy beside many of their compounds, so one that has been made can seem unstable, most of all where that element is among its competing phases.", "r²SCAN can give a metal moments that are too large, or that the real one lacks, and can choose the wrong order."], "structure": {"cell": {"a": 3.342, "c": 13.79}, "sites": [["Ti", "2g", 0, 0, 0.1877], ["Ti", "2g", 0, 0, 0.3976], ["Fe", "1a", 0, 0, 0], ["Pt", "1d", 0.5, 0.5, 0.5], ["Pt", "2h", 0.5, 0.5, 0.0972], ["Pt", "2h", 0.5, 0.5, 0.2988]], "relaxed_in": "r²SCAN", "starting_structure": "a calculated one from the Alexandria database"}, "values": {"unscreened_plasma_energy_of_free_electrons_eV": 4.77, "least_unscreened_plasma_energy_over_polarisations_eV": 3.26, "polarisation_of_plasmon_and_onset": "across c", "lowest_plasmon_eV": 11.58, "interband_onset_eV": null, "reflectance_percent": {"450 nm": 47, "550 nm": 48, "633 nm": 50, "650 nm": 51}, "permittivity_at_633_nm": {"ε1": 1.6, "ε2": 18}, "interband_ε2": {"0.5 eV": 69, "0.75 eV": 41, "1 eV": 33, "1.25 eV": 27, "1.5 eV": 20, "2 eV": 17, "3 eV": 16, "5 eV": 11}, "colour_CIELAB": {"L*": 75, "a*": 1, "b*": 1, "C*": 2}, "sunlight_absorbed_by_an_opaque_piece_percent": 42, "daylight_through_a_10_nm_film_percent": 26, "width_of_hyperbolic_range_eV": 0.0, "absorption_of_a_small_sphere_in_water_um2_per_um3": {"400 to 700 nm": 14, "700 to 1350 nm": 5.8}, "mean_interband_ε2_from_800_to_2500_nm": 35}, "ground_state": {"method": "r²SCAN", "program": "dft", "energy_above_hull_meV_per_atom": 96, "magnetic_order": "ferrimagnetic"}, "notes_on_the_results": {"notes": ["The free electrons' plasma energy is 4.77 eV (5.4 across c and 3.3 along c). The plasmon is given for light polarised across c, where the crystal conducts best. That polarisation's ε₁ first rises through zero at 1.96 eV, but with an ε₂ of 14 that is too damped to count as a plasmon. The lowest zero that is sharp, or has little loss, is the plasmon at 11.58 eV.", "Up to 8 eV, the mean ε₂ of the transitions between bands has a local peak of 18 at 4.1 eV. For light polarised across c, the ε₂ of the transitions between bands is already over 1 at 0.3 eV, the lowest energy that is looked at, so no onset is given. A clear window, in which it stays under 1 just above the plasmon, is looked for only where the plasmon lies under 5 eV.", "At 633 nm, depending on the polarisation, it reflects 48% across c and 54% along c, a contrast of 6 points.", "The absorption of a small sphere of it in water has no strong, clear peak between 0.5 and 5 eV, but rises to 49 μm² per μm³ by 5 eV. The sphere's plasmon needs ε₁ near −3.5 and a small ε₂.", "From 2.96 eV to 4.19 eV, ε₁ is negative for one polarisation and positive for another, and that is the widest of several such stretches. But to count as hyperbolic it has to be larger in size than ε₂ in both, and no such range is 0.05 eV wide. Within that stretch it comes nearest at 3.95 eV, where ε is 4.2 + 18i across c and −4.1 + 18i along c."]}, "run_times": {"this_property": ["r²SCAN single point with independent-particle optics (10 atoms, 576 k-points, 288-point k-mesh for the optics, 179 bands, k·p interpolation between the k-points, spin-polarised): 9.3 min on 4 vCPUs (Intel Xeon)."]}}